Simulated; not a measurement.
{"formula": "LaPdO3", "space_group": "Pnma", "property": "relaxed structure and formation energy", "method": {"name": "r²SCAN", "program": "dft", "known_error": "On oxides and halides in our tests, it missed measured formation enthalpies by 0.07 eV per atom and volumes by 1% on average. Its competing phases and elements may have used one too. Put on one zero, their energies agreed within 0.13 meV per atom in nine of ten, but about one magnetic run in fifty ended in another state."}, "notes": ["A learned potential took the relaxation's first steps, and DFT finished it. No distortion of lower symmetry was looked for, except any that an order of spins or orbitals brings, so the crystal may be unstable against one.", "The hull is built from a list of measured and predicted phases of these elements, in the same method. Most of those were relaxed by a learned potential and then loosely by DFT, which in a few left the potential's cell as it was.", "In our tests the cohesive energies of 22 transition metals missed by 0.4 eV per atom on average, and a compound carries its elements' errors in proportion.", "The states at the Fermi level are averaged over about 0.1 eV.", "A label such as O1 counts that element's sites, in the structure's order.", "The formation energy is relative to double hcp La, fcc Pd (ferromagnetic in r²SCAN, unlike the real metal; the moments lower that metal by about 10 meV per Pd atom) and O₂ molecules."], "values": {"formation_energy_eV_per_atom": -2.15, "energy_above_hull_meV_per_atom": 41, "cohesive_energy_eV_per_atom": 5.46, "band_gap_eV": 0.0, "states_at_fermi_level_per_eV_per_atom": 0.33, "unenhanced_sommerfeld_coefficient_mJ_per_K2_per_mol_of_atoms": 0.79, "density_g_per_cm3": 7.49, "volume_Å3_per_atom": 13.01, "magnetic_order": "none", "dimensions_of_bonding": 3, "is_polar": false, "nearest_neighbours_Å": {"Pd–O": 2.04, "La–O": 2.41}, "neighbours": {"La": "8 O at 2.41 to 2.75 Å [1 more O at 3.34 Å]", "Pd": "6 O (2 at 2.04, 2 at 2.11 and 2 at 2.12 Å) [PdO₆ octahedron, angles 87 to 93°]", "O1": "2 Pd at 2.04 Å (146° apart) and 2 La at 2.41 and 2.48 Å", "O2": "2 Pd at 2.11 and 2.12 Å (150° apart) and 3 La (1 at 2.45, 1 at 2.64 and 1 at 2.75 Å)"}, "shortest_distances_of_other_pairs_Å": {"La–Pd": 3.24, "Pd–Pd": 3.9, "La–La": 3.96}, "lowest_mixture_of_other_formulas": [{"formula": "La2Pd2O7", "space_group": "Fd-3m", "share_of_atoms": 0.55, "formation_energy_eV_per_atom": -2.019, "structure_is_from": "Alexandria"}, {"formula": "La2Pd2O5", "space_group": "P4_2/m", "share_of_atoms": 0.45, "formation_energy_eV_per_atom": -2.401, "structure_is_from": "the Materials Project"}], "energy_above_that_mixture_meV_per_atom": 41}, "measured": ["Measured at an unlisted temperature: a = 5.850 Å, b = 7.867 Å and c = 5.590 Å (Kim et al., Journal of the American Chemical Society 123, 10413, 2001; COD 4123966). The relaxed volume is 1.1% larger. In the measured cell, the relaxed fractional coordinates put every atom within 0.11 Å of its measured place.", "Measured: volume 12.86 Å³/atom (diffraction)."], "structure": {"cell": {"a": 5.919, "b": 7.805, "c": 5.632}, "sites": [["La", "4c", 0.0633, 0.25, 0.4833], ["Pd", "4a", 0, 0, 0], ["O", "4c", 0.467, 0.25, 0.6017], ["O", "8d", 0.2031, 0.5482, 0.6996]], "relaxed_in": "r²SCAN", "before_relaxation": {"source": "a measured one from the Crystallography Open Database", "space_group": "Pnma", "cell": {"a": 5.85, "b": 7.867, "c": 5.59}, "sites": [["La", "4c", 0.0595, 0.25, 0.4864], ["Pd", "4a", 0, 0, 0], ["O", "4c", 0.466, 0.25, 0.62], ["O", "8d", 0.205, 0.544, 0.711]]}}, "notes_on_the_results": {"notes": ["Through its 8 O, La shares faces with 2 Pd, edges with 4 La and 4 Pd, and corners with 6 La and 2 Pd. Through its 6 O, Pd shares faces with 2 La, edges with 4 La, and corners with 2 La and 6 Pd (Pd–O–Pd 146 to 150°).", "Another structure of this formula, one built by analogy with a form of LaNiO₃, in space group R-3c, lies 21 meV per atom above the crystal.", "The relaxed crystal is itself among the listed phases, one from the Materials Project, and the Materials Project or the COD lists a sample in its space group.", "Weak moments appear on a coarse mesh of k-points, but not on the finest."]}, "run_times": {"relaxation_and_ground_state": ["r²SCAN single point, 6 runs (20 atoms): from 11 s (72 k-points, light settings) to 32 s (72 k-points, spin-polarised, light settings) on 4 vCPUs (AMD EPYC), summing to 2.2 min.", "r²SCAN single point, 29 runs: from 7 s (20 atoms, 72 k-points, spin-polarised, light settings) to 4.0 min (40 atoms, 225 k-points, spin-polarised) on 16 vCPUs (AMD EPYC), summing to 21 min.", "r²SCAN relaxation, 6 runs: from 30 s (20 atoms, 450 k-points, 5 steps) to 3.8 min (40 atoms, 225 k-points, spin-polarised, 5 steps) on 16 vCPUs (AMD EPYC), summing to 10 min.", "r²SCAN single point (20 atoms, 72 k-points, spin-polarised, light settings): 13 s on 16 vCPUs (AMD EPYC).", "r²SCAN single point with band energies (20 atoms, 200 k-points, bands at 148 k-points): 18 s on 16 vCPUs (AMD EPYC).", "Together these used 8.6 vCPU-hours."]}}